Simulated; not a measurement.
{"formula": "RbCu2I3", "space_group": "Pnma", "property": "Bader charges", "method": {"name": "r²SCAN+rVV10, with Bader's analysis of the density", "program": "our DFT code", "known_error": "In our tests on over 100 crystals, our DFT code's and VASP's mean charges of an element differed by 0.01 e in the median, and by about 0.3 e at most, in perchlorates, where our DFT code's match a calculation with all the electrons."}, "notes": ["Sites are numbered by element in the order of the structure's list, and are given only where an element's atoms differ by 0.05 e or more.", "A Bader charge is not an oxidation state: in a salt it's usually smaller, and in an alloy it also counts how the atoms share the space.", "Our own script averages the atoms' charges, and gives any maximum of the density on a bond between two like atoms of a non-metal or metalloid to those atoms.", "The values leave out spin–orbit coupling.", "The remaining notes are on the crystal's structure and ground state.", "r²SCAN binds monovalent Cu in halides too weakly against divalent Cu and the metal, by 0.3 to 0.5 eV for each Cu atom in our tests against measurement. So it makes the real CuCl, CuBr and CuI unstable, and halides with less Cu too stable.", "r²SCAN+rVV10 puts Cu's and Ag's filled d levels too high, so such a compound's gap is typically 1 to 2 eV too narrow, and can close.", "With spin–orbit coupling a gap in r²SCAN+rVV10 is usually too narrow, so it needn't be nearer the real one than the gap without."], "caution": "The crystal's structure or ground state is in some doubt; see the notes after the results.", "values": {"mean_charges_e": {"Rb": 0.83, "Cu": 0.35, "I": -0.51}, "charges_of_unlike_sites_e": {"I1": -0.43, "I2": -0.54, "I3": -0.55}, "mean_basin_volumes_Å3": {"Rb": 29.5, "Cu": 14.8, "I": 46.0}}, "structure": {"cell": {"a": 13.689, "b": 5.185, "c": 11.109}, "sites": [["Rb", "4c", 0.1797, 0.25, 0.0245], ["Cu", "8d", 0.0207, 0.001, 0.3397], ["I", "4c", 0.1095, 0.25, 0.5239], ["I", "4c", 0.3314, 0.25, 0.7503], ["I", "4c", 0.4266, 0.25, 0.3278]], "relaxed_in": "r²SCAN+rVV10", "starting_structure": "a calculated one from the Materials Project"}, "ground_state": {"method": "r²SCAN+rVV10", "program": "our DFT code", "energy_above_hull_meV_per_atom": 5, "magnetic_order": "none"}, "notes_on_the_results": {"notes": ["The remaining notes are on the crystal's structure and ground state.", "The crystal's relaxation moved far from the starting structure.", "The ground state's band edges weren't searched for again with spin–orbit coupling, so its gap with that may be too wide."]}, "run_times": {"this_property": ["Our DFT code, r²SCAN+rVV10 single point with Bader charges (24 atoms, 60 k-points): 49 s on 16 vCPUs (Intel Xeon)."]}}